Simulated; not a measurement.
{"formula": "TlInSe2", "space_group": "I4/mcm", "property": "an insulator's quasiparticle gap, with spin–orbit coupling", "method": {"name": "G₀W₀ with spin–orbit coupling, starting from the crystal as relaxed in r²SCAN+rVV10", "program": "dft", "run_in": "G₀W₀ with spin–orbit coupling", "as_run": ["G₀W₀ from r²SCAN, by the DFT code, on the structure that r²SCAN+rVV10 relaxed in the DFT code, with the screening's full dependence on frequency and without phonons. Each band edge is then moved as spin–orbit coupling moves it in r²SCAN."], "by_quantity": ["band gap, least direct gap: G₀W₀ from r²SCAN, plus r²SCAN's shift by spin–orbit coupling"], "in_general": "One step of many-body perturbation theory corrects the band edges, usually r²SCAN's. With elements beyond Ni, each then moves as spin–orbit coupling moves it in r²SCAN. Excitons and phonons are left out. On 23 heavy-atom crystals it missed measured gaps by 0.2 eV on average and 0.9 at worst, mostly too wide. Beyond those, CsF's was 0.8 too narrow. Copper's filled d levels make gaps about 1 eV too narrow, probably partly because our basis is incomplete. The DFT code calculates the quasiparticle levels, and r²SCAN's with and without the coupling. Our own scripts extrapolate the first in plane waves and k-points, interpolate them onto the crystal's denser bands, and add the coupling's effect.", "caveats": ["No parameter was fitted to measurement, but r²SCAN is G₀W₀'s usual start here because it came nearest to measured gaps in tests, which may have included this crystal."]}, "notes": ["G₀W₀ from r²SCAN, by the DFT code, on the structure that r²SCAN+rVV10 relaxed in the DFT code, with the screening's full dependence on frequency and without phonons. Each band edge is then moved as spin–orbit coupling moves it in r²SCAN."], "values": {"band_gap_by_G₀W₀_plus_r²SCAN's_shift_by_spin–orbit_coupling_in_eV": 1.33, "least_direct_gap_by_G₀W₀_plus_r²SCAN's_shift_by_spin–orbit_coupling_in_eV": 1.33, "excess_of_the_least_direct_gap_over_the_band_gap_by_G₀W₀_plus_r²SCAN's_shift_by_spin–orbit_coupling_in_eV": 0}, "structure": {"cell": {"a": 8.06, "c": 6.859}, "sites": [["Tl", "4a", 0, 0, 0.25], ["In", "4b", 0, 0.5, 0.25], ["Se", "8h", 0.1736, 0.6736, 0]], "relaxed_in": "r²SCAN+rVV10", "starting_structure": "a measured one from the Crystallography Open Database"}, "notes_on_the_results": {"notes": ["Band gap in G₀W₀, with spin–orbit coupling: 1.33 eV, direct, at the zone-boundary point k = (1, 0, 0). Here k is in the reciprocal axes of the conventional cell. Without the coupling the band gap is 1.55 eV. The steps and the error that follow are of that gap.", "In r²SCAN without rVV10, G₀W₀'s two edge states lie 0.95 eV apart. With bare exact exchange in place of r²SCAN's exchange and correlation they would lie 5.5 eV apart, so screening takes back 4.0 eV. The quasiparticles' weights Z are 0.77 at the top and 0.81 at the bottom.", "Convergence: 64 k-points, with the screening and the empty bands cut off at 100 eV, give an unconverged 1.33 eV. Extrapolating the mesh, from 32 and 64 points, changes that by −0.02 eV. Extrapolating the basis, by runs with harder PAW files and cutoffs of up to 260 eV on a coarser mesh, and by a remainder that is fitted to higher cutoffs in small cells, changes it by +0.25 eV. The numerical error is about ±0.06 eV, mostly from the basis."], "on_the_method": {"caveats": ["The numerical error is about ±0.06 eV, mostly from the basis."], "uncertainty_of_the_calculation": {"band gap": "0.06 eV"}}}, "run_times": {"this_calculation": ["G₀W₀@r²SCAN quasiparticle energies with their ground state, 4 runs (8 atoms): from 44 s (4 k-points, 564 bands, 100 eV screening cutoff) to 4.8 min (32 k-points, 564 bands, 100 eV screening cutoff) on 4 vCPUs (Intel Xeon), summing to 12 min.", "G₀W₀@r²SCAN quasiparticle energies with their ground state, 2 runs (8 atoms): 2.4 min (4×4×4 k-mesh, 564 bands, 100 eV screening cutoff) and 7.6 min (4 k-points, 2,195 bands, 260 eV screening cutoff) on 16 vCPUs (AMD EPYC).", "r²SCAN single point, 2 runs (8 atoms): 8 s (45 k-points) and 11 s (192 k-points) on 4 vCPUs (Intel Xeon).", "r²SCAN single point with band energies, 2 runs (8 atoms, 5×5×5 k-mesh): 7 s (bands at 3 k-points) and 16 s (bands at 59 k-points) on 4 vCPUs (Intel Xeon).", "r²SCAN+SOC single point with band energies (8 atoms, 4×4×4 k-mesh, with a search for the band edges over many further k-points): 42 s on 16 vCPUs (AMD EPYC).", "Together these used 3.7 vCPU-hours."]}}